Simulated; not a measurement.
{"formula": "Sb5(PO4)6", "space_group": "P1", "property": "magnetic ground state among collinear orders", "method": {"name": "r²SCAN", "program": "dft", "known_error": "On insulators without a U in our tests, it told rightly whether a magnet has a net moment or is an antiferromagnet in 124 of 135, missed measured ordered moments by 0.4 μB on average, and gave an order to 9 of 22 that really have none. Its competing phases and elements may have used any of our builds. Put on one zero, their energies agreed within 0.13 meV per atom in nine of ten, but about one magnetic run in fifty ended in another state."}, "notes": ["The moments are spins alone, and a site's is that within a sphere whose radius is about 0.4 of its atom's shortest bond.", "A label such as Sb1 counts that element's sites, in the structure's order.", "The values with spin–orbit coupling rest on a further run, with no atom moved and the spins started along c. All the others leave it out."], "caution": "Some of these results are doubtful; see the notes after them.", "structure": {"cell": {"a": 8.507, "b": 8.818, "c": 8.67, "alpha": 103.29, "beta": 110.03, "gamma": 112.33}, "sites": [["Sb", "1a", 0, 0, 0], ["Sb", "1a", 0.0919, 0.5744, 0.0396], ["Sb", "1a", 0.4088, 0.2633, 0.6202], ["Sb", "1a", 0.6214, 0.8332, 0.4377], ["Sb", "1a", 0.766, 0.4227, 0.2605], ["P", "1a", 0.1559, 0.3938, 0.3639], ["P", "1a", 0.3154, 0.3534, 0.9738], ["P", "1a", 0.4332, 0.0523, 0.2452], ["P", "1a", 0.7142, 0.1305, 0.7838], ["P", "1a", 0.8235, 0.5779, 0.6829], ["P", "1a", 0.9674, 0.8877, 0.3501], ["O", "1a", 0.1459, 1.0639, 0.5116], ["O", "1a", 0.1268, 0.1729, 0.8962], ["O", "1a", 0.2335, 0.5348, 0.2958], ["O", "1a", 0.0664, 0.202, 0.2224], ["O", "1a", 0.2683, 0.5075, 0.9802], ["O", "1a", 0.2497, 0.9804, 0.0681], ["O", "1a", 0.3279, 0.4222, 0.5344], ["O", "1a", 0.4196, 0.1622, 0.4002], ["O", "1a", 0.4031, 0.3512, 0.8438], ["O", "1a", 0.4306, 0.8804, 0.2691], ["O", "1a", 0.4655, 0.3974, 0.1581], ["O", "1a", 0.5158, 0.1228, 0.7254], ["O", "1a", 0.6153, 0.1589, 0.2382], ["O", "1a", 0.6732, 0.4696, 0.7375], ["O", "1a", 0.7137, -0.0114, 0.8559], ["O", "1a", 0.7339, 0.4895, 0.479], ["O", "1a", 0.7419, 0.0903, 0.6132], ["O", "1a", 0.792, 0.916, 0.3314], ["O", "1a", 0.8774, 0.3157, 0.9301], ["O", "1a", 0.8617, 0.7725, 0.7402], ["O", "1a", 0.9516, 0.7307, 0.3978], ["O", "1a", 0.9709, 0.8569, 0.1702], ["O", "1a", 1.0045, 0.5695, 0.7793], ["O", "1a", 1.0078, 0.4085, 0.4188]], "relaxed_in": "r²SCAN", "starting_structure": "a calculated one from the Materials Project"}, "values": {"magnetic_order": "ferromagnetic", "kind_of_order_is_decided_in_this_method": false, "net_moment_μB_per_formula_unit": 1.0, "magnetisation_T": 0.023, "site_moments_μB": {"Sb1": 0.16, "O2": 0.05, "O4": 0.05, "O6": 0.05, "O15": 0.09, "O20": 0.11, "O22": 0.09}, "with_spin_orbit": {"sizes_of_spin_moments_μB": {"Sb": {"from": 0.0, "to": 0.16}}, "net_spin_moment_μB_per_formula_unit": 1.0}, "without_it_on_the_same_k_points": {"sizes_of_spin_moments_μB": {"Sb": {"from": 0.0, "to": 0.16}}, "net_spin_moment_μB_per_formula_unit": 1.0}, "list_of_orders": [{"order": "spins opposed in none of the Sb1–Sb1 pairs at 8.51 Å, all at 8.67 Å and none at 8.82 Å", "energy_meV_per_magnetic_atom": -0.1}, {"order": "spins opposed in all of the Sb1–Sb1 pairs at 8.51 Å, none at 8.67 Å and none at 8.82 Å", "energy_meV_per_magnetic_atom": 0.0}, {"order": "spins opposed in all of the Sb1–Sb1 pairs at 8.51 Å, all at 8.67 Å and all at 8.82 Å", "energy_meV_per_magnetic_atom": 0.0}, {"order": "spins opposed in all of the Sb1–Sb1 pairs at 8.51 Å, all at 8.67 Å and none at 8.82 Å", "energy_meV_per_magnetic_atom": 0.0}, {"order": "parallel spins", "energy_meV_per_magnetic_atom": 0}]}, "ground_state": {"method": "r²SCAN", "program": "dft", "energy_above_hull_meV_per_atom": 65}, "notes_on_the_results": {"notes": ["By their coarse meshes of k-points, the list's energies can be several meV off.", "The crystal's relaxation moved far from the starting structure.", "The magnetic order is undecided, since the lowest states are too close to rank with confidence. One of them has opposed spins and no net moment, and the values are for another. The spins lie 8.5 Å or more apart and hardly couple, so they would be paramagnetic at all but the lowest temperatures.", "No state is clearly lower than this one, of those found from nine collinear starts. The list's distances and energies, per magnetic atom, are from rougher runs with fewer k-points, on the structure relaxed from parallel spins. With the full k-points, and relaxed only where that promised a gain, the best other state lies 0.1 meV per magnetic atom lower. That is so slight that parallel spins are shown by convention. The gap depends on the order: in r²SCAN and on the same k-points, another state, with opposed spins and no net moment, has a gap that is 0.05 eV wider. The list leaves out further states, from 0.0 up. The atoms that count as magnetic here are 1/5 of the Sb and 1/8 of the O.", "Where a spin is spread over several atoms, as here, the gap in r²SCAN was typically about half of HSE06's in our tests.", "By the formula's charges, its Sb has a partly filled s shell, so in the real crystal those ions may split into two valences, and have no moments. In our tests the lowest forms of BaBiO₃, SrBiO₃ and BiO₂ had two Bi sites and no moments."]}}